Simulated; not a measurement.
{"formula": "Ti4Cr2C3P3", "space_group": "C2/c", "property": "plasma frequency and Fermi velocity", "method": {"name": "r²SCAN", "program": "The DFT code and BoltzTraP2 26.3.1", "known_error": "In our tests on 28 metals, its plasma frequencies missed the measured ones by 13% in the median and were mostly too high, most of all in the magnets Fe and FeSn, at 1.7 and 2.6 times the measured."}, "notes": ["BoltzTraP2 interpolated the bands from 199 irreducible k-points. The sums over the Fermi surface are at 300 K, without spin–orbit coupling. The plasma frequency is Drude's, unscreened. All electrons are taken to have one mean free path λ, which isn't calculated. Correlations that make electrons heavier are left out.", "These are the figures of the magnetic order that is given, and can change much with that order.", "The remaining notes are on the crystal's structure and ground state.", "r²SCAN puts the magnetic metals Cr, Fe and Co too low in energy beside many of their compounds, so one that has been made can seem unstable, most of all where that element is among its competing phases.", "r²SCAN can give a metal moments that are too large, or that the real one lacks, and can choose the wrong order."], "structure": {"cell": {"a": 9.421, "b": 5.437, "c": 11.641, "beta": 105.6}, "sites": [["Ti", "8f", 0.1178, 0.0819, 0.1033], ["Ti", "8f", 0.2148, 0.0839, 0.3967], ["Cr", "8f", 0.0534, 0.4157, 0.9074], ["C", "4c", 0.25, 0.25, 0], ["C", "8f", 0.0835, 0.2491, 0.5], ["P", "4e", 0, 0.8962, 0.25], ["P", "8f", 0.1567, 0.4265, 0.2497]], "relaxed_in": "r²SCAN", "starting_structure": "a calculated one from the Open Quantum Materials Database"}, "values": {"plasma_frequency_eV": 1.23, "rms_fermi_velocity_1e5_m_per_s": 1.19, "resistivity_times_mean_free_path_1e-16_ohm_m2": 46.6, "lowest_plasma_frequency_eV": 1.19, "highest_plasma_frequency_eV": 1.27, "resistivity_times_mean_free_path_along_best_axis_1e-16_ohm_m2": 43.8, "resistivity_times_mean_free_path_along_worst_axis_1e-16_ohm_m2": 49.6}, "ground_state": {"method": "r²SCAN", "program": "dft", "energy_above_hull_meV_per_atom": 65, "magnetic_order": "antiferromagnetic"}, "notes_on_the_results": {"notes": ["The plasma frequency is 1.27 eV at 17° from the normal to the ab plane, 1.23 along b and 1.19 at 17° from a, with a root mean square of 1.23. On their own k-mesh, these sums have 0.49 states per eV and atom at the Fermi level.", "The resistivity times λ is 43.8 × 10⁻¹⁶ Ω m² at 6° from [101], 46.9 along b and 49.6 at 19° from [10−1], with a harmonic mean of 46.6."]}, "run_times": {"this_property": ["r²SCAN single point with band energies, 3 runs (24 atoms, 324 k-points, spin-polarised): from 60 s (bands at 82 k-points) to 2.5 min (bands at 320 k-points) on 16 vCPUs (AMD EPYC), summing to 5.6 min.", "BoltzTraP2, band interpolation and Boltzmann transport, 2 runs (24 atoms): 4 s (18 bands, 199 irreducible k-points) and 8 s (14 bands, 82 irreducible k-points) on 4 vCPUs.", "Together these used 91 vCPU-minutes."]}}